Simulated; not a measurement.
{"formula": "Sr2BiRuO6", "space_group": "P2_1/c", "property": "relaxed structure and formation energy", "method": {"name": "r²SCAN", "program": "dft", "known_error": "On oxides and halides in our tests, it missed measured formation enthalpies by 0.07 eV per atom and volumes by 1% on average. Its competing phases and elements may have used any of our builds. Put on one zero, their energies agreed within 0.13 meV per atom in nine of ten, but about one magnetic run in fifty ended in another state."}, "notes": ["A learned potential took the relaxation's first steps, and DFT finished it. No distortion of lower symmetry was looked for, except any that an order of spins or orbitals brings, so the crystal may be unstable against one.", "The values with spin–orbit coupling rest on a further run, with no atom moved and the spins started along c. All the others leave it out. In our tests on four compounds of Pb, formation energies lay 0.12 eV per atom below measured enthalpies on average without the coupling, and 0.03 below with it.", "The hull is built from a list of measured and predicted phases of these elements, in the same method. Most of those were relaxed by a learned potential and then loosely by DFT, which in a few left the potential's cell as it was.", "In our tests the cohesive energies of 22 transition metals missed by 0.4 eV per atom on average, and a compound carries its elements' errors in proportion.", "Without spin–orbit coupling, which lowers free atoms of Tl, Pb, Bi and Po, the cohesive energy is too high.", "A label such as O1 counts that element's sites, in the structure's order.", "Our list of phases has no other structure of this formula, so none was compared.", "With spin–orbit coupling a gap in r²SCAN is usually too narrow, so it needn't be nearer the real one than the gap without.", "The magnetic orders were compared without spin–orbit coupling, which is strong on Ru, and can change which is lowest.", "r²SCAN can choose the wrong magnetic order, or give one to a crystal that really has none."], "caution": "Some of these results are doubtful; see the notes after them.", "values": {"formation_energy_eV_per_atom": -2.039, "energy_above_hull_meV_per_atom": 23, "cohesive_energy_eV_per_atom": 4.96, "band_gap_eV": 0.74, "gap_is_direct": false, "least_direct_gap_eV": 0.77, "density_g_per_cm3": 6.77, "volume_Å3_per_atom": 14.25, "magnetic_order": "antiferromagnetic", "kind_of_order_is_decided_in_this_method": true, "net_moment_μB_per_formula_unit": 0.0, "formation_energy_with_spin_orbit_eV_per_atom": -1.99, "band_gap_with_spin_orbit_eV": 0.53, "dimensions_of_bonding": 3, "is_polar": false, "nearest_neighbours_Å": {"Ru–O": 1.97, "Bi–O": 2.31, "Sr–O": 2.5}, "neighbours": {"Sr": "8 O at 2.50 to 2.93 Å [1 more O at 3.38 Å]", "Bi": "6 O (4 at 2.31 and 2 at 2.33 Å) [BiO₆ octahedron, angles 87 to 93°]", "Ru": "6 O (4 at 1.97 and 2 at 1.98 Å) [RuO₆ octahedron]", "O1": "1 Ru at 1.97 Å, 1 Bi at 2.31 Å and 2 Sr at 2.50 and 2.58 Å", "O2": "1 Ru at 1.97 Å, 1 Bi at 2.31 Å and 3 Sr (1 at 2.52, 1 at 2.79 and 1 at 2.92 Å)", "O3": "1 Ru at 1.98 Å, 1 Bi at 2.33 Å and 3 Sr (1 at 2.53, 1 at 2.76 and 1 at 2.93 Å)"}, "shortest_distances_of_other_pairs_Å": {"Sr–Bi": 3.39, "Sr–Ru": 3.4}, "lowest_mixture_of_other_formulas": [{"formula": "Sr5Ru4O15", "space_group": "P-3c1", "share_of_atoms": 0.4, "formation_energy_eV_per_atom": -2.084, "structure_is_by_analogy": true}, {"formula": "SrBi2O4", "space_group": "C2/m", "share_of_atoms": 0.35, "formation_energy_eV_per_atom": -1.855, "structure_is_from": "the Materials Project"}, {"formula": "Sr4Ru2O9", "space_group": "P321", "share_of_atoms": 0.25, "formation_energy_eV_per_atom": -2.319, "structure_is_from": "the Materials Project"}], "energy_above_that_mixture_meV_per_atom": 23}, "structure": {"cell": {"a": 5.797, "b": 5.945, "c": 10.06, "beta": 124.72}, "sites": [["Sr", "4e", 0.2617, 0.0471, 0.7498], ["Bi", "2a", 0, 0, 0], ["Ru", "2d", 0.5, 0, 0.5], ["O", "4e", 0.1831, 0.0313, 0.272], ["O", "4e", 0.2699, 0.6868, 0.0436], ["O", "4e", 0.369, 0.2277, 0.051]], "relaxed_in": "r²SCAN", "before_relaxation": {"source": "a calculated one from the Alexandria database", "space_group": "P2_1/c", "cell": {"a": 5.847, "b": 6.019, "c": 10.154, "beta": 124.68}, "sites": [["Sr", "4e", 0.2622, 0.0491, 0.7495], ["Bi", "2a", 0, 0, 0], ["Ru", "2d", 0.5, 0, 0.5], ["O", "4e", 0.1791, 0.0343, 0.2716], ["O", "4e", 0.2694, 0.6862, 0.045], ["O", "4e", 0.3722, 0.2263, 0.0534]]}}, "notes_on_the_results": {"notes": ["Through its 8 O, Sr shares faces with 1 Bi and 1 Ru, edges with 4 Sr, 2 Bi and 2 Ru, and corners with 6 Sr, 1 Bi and 1 Ru. Through its 6 O, Bi shares faces with 2 Sr, edges with 4 Sr, and corners with 2 Sr and 6 Ru. Through its 6 O, Ru shares faces with 2 Sr, edges with 4 Sr, and corners with 2 Sr and 6 Bi.", "The formation energy is relative to fcc Sr (ferromagnetic in r²SCAN, unlike the real metal; the moments lower that metal by about 8 meV per Sr atom), rhombohedral Bi, hcp Ru and O₂ molecules.", "The band gap is indirect, from the zone-boundary point k = (0, 0.5, 0.5) to the zone-boundary point k = (0.5, 0, 0). The least direct gap lies at the zone-boundary point k = (0, 0.5, 0.5). Here k is in the reciprocal axes of the conventional cell.", "Spin–orbit coupling changes the gap by at most a third, and on average narrows the direct gaps by under a third of the least one, so the bands are taken not to be inverted by it.", "Without a U, the gap in r²SCAN of a compound with moments on an open d shell can be several times too narrow."]}, "run_times": {"relaxation_and_ground_state": ["The learned potential PET-MAD, first guess at the structure, which DFT may not use (20 atoms): 12 s on 4 vCPUs (AMD EPYC).", "r²SCAN single point, 2 runs (20 atoms): 14 s (72 k-points, light settings) and 23 s (36 k-points, spin-polarised) on 4 vCPUs (AMD EPYC).", "r²SCAN single point, 13 runs (spin-polarised): from 9 s (20 atoms, 72 k-points, light settings) to 29 s (40 atoms, 32 k-points, light settings) on 16 vCPUs (AMD EPYC), summing to 4.1 min.", "r²SCAN relaxation (20 atoms, 72 k-points, spin-polarised, 5 steps): 20 s on 16 vCPUs (AMD EPYC).", "r²SCAN single point with band energies, 3 runs (20 atoms, spin-polarised): from 15 s (48 k-points, bands at 13 k-points) to 49 s (150 k-points, bands at 245 k-points) on 16 vCPUs (AMD EPYC), summing to 99 s.", "r²SCAN+SOC single point with band energies, 2 runs (20 atoms, 48 k-points): 2.2 min (bands at 13 k-points) and 6.0 min (with a search for the band edges over many further k-points) on 16 vCPUs (AMD EPYC).", "Together these used 3.9 vCPU-hours."]}}